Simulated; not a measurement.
{"formula": "NpS2Cl2", "space_group": "C2/m", "property": "orbital make-up of the electronic states", "method": {"name": "r²SCAN+rVV10, with Löwdin's projections of the states", "program": "our DFT code", "known_error": "In our tests on 61 crystals, our DFT code and VASP agreed within 0.05 eV on a centre and 1 point on a share nine times in ten, but another choice of orbitals often changes a share by 10 to 60% of itself, and typically moves a centre by 0.1 eV, or by 0.3 for an early metal's d and 0.7 for a metal's p."}, "notes": ["Our DFT code projects the states on free atoms' orbitals, made orthogonal by Löwdin's method, and our own script averages over energy, so counts and shares are approximate.", "A shell's centre is the mean energy of the middle 80% of its filled states, over all its element's atoms, and its marks are the means around their 10% and 90% points. Its count includes its share of the bonds, so a formally empty shell has one too.", "Energies are from the valence-band top, and states are counted down to −12 eV, or −17 for Np 6d, S 3p and Cl 3p. A shell may have gaps between its marks, so its centre is a mean and needn't be a level. Weight in a distant band can pull a mark far out, and the centre too.", "In reality the 5f states of Np are much changed by spin–orbit coupling and by correlation, which are left out, so their figures are only a rough guide.", "The shares of the highest filled and the lowest empty state are means over any states that are degenerate with them. Those within 0.3 eV can differ, since a flatter band nearby can outweigh that state.", "The rest of the states lies in shells that aren't named, such as most elements' outer s, or in no orbital, as between the atoms. Most metals' empty p shells aren't projected on, so their neighbours' counts and shares take in part of that weight.", "The d shell of Np is wide enough to take in part of the neighbours' states, so its weight in the filled states can be too high.", "The remaining notes are on the crystal's structure and ground state.", "A partly filled 5f shell has several states in r²SCAN, and a calculation can end in one that is up to 0.1 eV per atom above the lowest, with another gap and another ranking of the magnetic orders.", "The ground state's moments on neptunium are the spins alone, without the orbital moments that spin–orbit coupling brings. The real moments on neptunium, and their order, may be quite different, or they may vanish.", "r²SCAN puts the filled 5f levels of neptunium too high and the empty ones too low, so the real gap may be much wider than r²SCAN's, as it was by 1.5 to 2 eV in our tests of three dioxides.", "r²SCAN+rVV10 can choose the wrong magnetic order, or give one to a crystal that really has none."], "caution": "The crystal's structure or ground state is in some doubt; see the notes after the results.", "values": {"filled_shells": {"Np 6d": {"electrons_per_atom": 2.2, "centre_eV": null, "lower_mark_eV": null, "upper_mark_eV": -1.1}, "Np 5f": {"electrons_per_atom": 3.9, "centre_eV": -0.72, "lower_mark_eV": -2.7, "upper_mark_eV": -0.2}, "S 3p": {"electrons_per_atom": 4.1, "centre_eV": -2.81, "lower_mark_eV": -5.6, "upper_mark_eV": -0.5}, "Cl 3p": {"electrons_per_atom": 5.3, "centre_eV": -3.07, "lower_mark_eV": -4.3, "upper_mark_eV": -2.1}}, "shares_within_0.3_eV_of_the_valence_band_top_percent": {"Np 5f": 60, "S 3p": 30, "Cl 3p": 6, "Np 6d": 3, "the rest": 1}, "shares_within_0.3_eV_of_the_conduction_band_bottom_percent": {"Np 5f": 67, "S 3p": 22, "Np 6d": 5, "Cl 3p": 4, "the rest": 1}, "shares_of_the_highest_filled_state_percent": {"S 3p": 46, "Np 5f": 44, "Cl 3p": 5, "Np 6d": 4, "the rest": 1}, "shares_of_the_lowest_empty_state_percent": {"Np 5f": 73, "S 3p": 17, "Np 6d": 5, "Cl 3p": 3, "the rest": 1}}, "structure": {"cell": {"a": 6.743, "b": 12.81, "c": 6.656, "beta": 113.45}, "sites": [["Np", "4g", 0, 0.1473, 0], ["S", "4i", 0.1297, 0, 0.3303], ["S", "4i", 0.3264, 0, 0.1623], ["Cl", "8j", 0.2351, 0.2002, 0.7565]], "relaxed_in": "r²SCAN+rVV10", "starting_structure": "a calculated one from the Alexandria database"}, "ground_state": {"method": "r²SCAN+rVV10", "program": "our DFT code", "energy_above_hull_meV_per_atom": 58, "magnetic_order": "antiferromagnetic"}, "notes_on_the_results": {"notes": ["Part of Np 6d lies far down, among the s bands, which pull its lower mark down to −15.0 eV, and can pull its centre too, which comes out at −5.13 eV, so neither is given as a value.", "The remaining notes are on the crystal's structure and ground state.", "In its magnetic order, a distortion strains the crystal by up to 0.2% and shifts atoms by up to 0.04 Å, which is averaged out in the structure that is given."]}, "run_times": {"this_property": ["Our DFT code, r²SCAN+rVV10 single point with density of states (20 atoms, 60 k-points, 360-point k-mesh for the density of states, spin-polarised): 2.5 min on 16 vCPUs (AMD EPYC)."]}}